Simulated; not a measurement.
{"formula": "K5AmMo4O16", "space_group": "P2/m", "property": "magnetic ground state among collinear orders", "method": {"name": "r²SCAN", "program": "dft", "known_error": "On compounds of Ce, Yb and the actinides in our tests, it told rightly whether a magnet has a net moment or is an antiferromagnet in 29 of 41, and gave moments to 30 of 43 that have no magnetic order."}, "notes": ["The moments are spins alone, and a site's is that within a sphere whose radius is about 0.4 of its atom's shortest bond.", "The values with spin–orbit coupling rest on a further run, with no atom moved and the spins started along c. All the others leave it out.", "Nearly all the compounds of Am from which the hull is built are copies of like elements' compounds, so a missing competing phase is likelier than usual.", "A partly filled 5f shell has several states in r²SCAN, and a calculation can end in one that is up to 0.1 eV per atom above the lowest, with another gap and another ranking of the magnetic orders. In our tests against measurement, r²SCAN bound trivalent americium too weakly, by about 0.8 eV for each Am atom, and tetravalent by 0.4. So it can make americium divalent where it really isn't.", "The moments on americium are the spins alone, without the orbital moment. In trivalent americium, the usual kind, the orbital moment cancels the spin, so americium may really have no moment.", "r²SCAN puts the filled 5f levels of americium too high and the empty ones too low, so the real gap may be much wider than r²SCAN's, as it was by 1.5 to 2 eV in our tests of three dioxides.", "With spin–orbit coupling a gap in r²SCAN is usually too narrow, so it needn't be nearer the real one than the gap without."], "caution": "Some of these results are doubtful; see the notes after them.", "structure": {"cell": {"a": 7.803, "b": 6.101, "c": 9.555, "beta": 106.64}, "sites": [["K", "1a", 0, 0, 0], ["K", "2m", 0.4164, 0, 0.8115], ["K", "2n", 0.1493, 0.5, 0.7088], ["Am", "1h", 0.5, 0.5, 0.5], ["Mo", "2m", 0.1907, 0, 0.4084], ["Mo", "2n", 0.2865, 0.5, 0.0946], ["O", "2m", 0.0432, 0, 0.6621], ["O", "2m", 0.2798, 0, 0.2618], ["O", "2n", 0.1001, 0.5, 0.1615], ["O", "2n", 0.4837, 0.5, 0.2532], ["O", "4o", 0.2761, 0.2429, 0.512], ["O", "4o", 0.2867, 0.2683, 0.9855]], "relaxed_in": "r²SCAN", "starting_structure": "a guess, made by putting other elements into another crystal's structure, with its cell estimated from like compounds, by learned potentials and a fit to DFT's volumes"}, "values": {"magnetic_order": "ferromagnetic", "kind_of_order_is_decided_in_this_method": false, "net_moment_μB_per_formula_unit": 6.0, "magnetisation_T": 0.16, "site_moments_μB": {"Am": 5.4}, "with_spin_orbit": {"sizes_of_spin_moments_μB": {"Am": 5.23}, "net_spin_moment_μB_per_formula_unit": 5.84}, "without_it_on_the_same_k_points": {"sizes_of_spin_moments_μB": {"Am": 5.4}, "net_spin_moment_μB_per_formula_unit": 6.0}, "list_of_orders": [{"order": "spins opposed in all of the Am–Am pairs at 6.10 Å, all at 7.80 Å and none at 9.56 Å", "energy_meV_per_magnetic_atom": -0.1}, {"order": "spins opposed in none of the Am–Am pairs at 6.10 Å, none at 7.80 Å and all at 9.56 Å", "energy_meV_per_magnetic_atom": -0.1}, {"order": "spins opposed in all of the Am–Am pairs at 6.10 Å, none at 7.80 Å and none at 9.56 Å", "energy_meV_per_magnetic_atom": 0.0}, {"order": "parallel spins", "energy_meV_per_magnetic_atom": 0}]}, "ground_state": {"method": "r²SCAN", "program": "dft", "energy_above_hull_meV_per_atom": 0}, "notes_on_the_results": {"notes": ["By their coarse meshes of k-points, the list's energies can be several meV off.", "The lowest orders that were compared lie within 1 meV per magnetic atom of each other, so in this method the crystal would order only below about 10 K, if at all, unless other pairs of spins couple more strongly.", "The magnetic order is undecided, since the lowest states are too close to rank with confidence. One of them has opposed spins and no net moment, and the values are for another.", "This is the lowest state found from eight collinear starts. The list's distances and energies, per Am, are from rougher runs with fewer k-points, on the structure relaxed from parallel spins. With the full k-points, and relaxed only where that promised a gain, the best other state lies within 0.1 meV per Am of it. The gap depends on the order: in r²SCAN and on the same k-points, another state, with opposed spins and no net moment, has a gap that is 0.07 eV wider. The list leaves out further states, from 0.0 up."]}}